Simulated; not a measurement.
{"formula": "NaCoPaO4", "space_group": "Imma", "property": "relaxed structure and formation energy", "method": {"name": "r²SCAN+U (U = 2.3 eV on Co)", "program": "dft", "known_error": "On oxides and halides with a U in our tests, it missed measured formation enthalpies by 0.03 eV per atom and volumes by 1% on average."}, "notes": ["A learned potential took the relaxation's first steps, and DFT finished it. No distortion of lower symmetry was looked for, except any that an order of spins or orbitals brings, so the crystal may be unstable against one.", "The values with spin–orbit coupling rest on a further run, with no atom moved and the spins started along c. All the others leave it out. With Pa to Cm we haven't tested the coupling's effect on the formation energy against measurement, and it can differ much between functionals and between programs.", "The hull is built from a list of measured and predicted phases of these elements, in the same method. Most of those were relaxed by a learned potential and then loosely by DFT, which in a few left the potential's cell as it was.", "The energies of the metals with a U, and of O₂, F₂ and Cl₂, each have a shift that is fitted to measured formation enthalpies.", "A label such as O1 counts that element's sites, in the structure's order.", "The formation energy is relative to bcc Na, Co's fitted energy, tetragonal Pa and O₂'s fitted energy.", "Our list of phases has no other structure of this formula, so none was compared.", "Few compounds of Pa have been made, so a missing competing phase is likelier than usual.", "Protactinium has no stable isotope, so this crystal is radioactive.", "Its gap is called direct or indirect in the zone of the magnetic cell, which is twice as large as the crystal's primitive cell and folds its bands.", "In our tests on oxides, the gap in r²SCAN with a U missed measured ones by 0.5 eV on average, and was about as often too wide as too narrow.", "With spin–orbit coupling a gap in r²SCAN+U is usually too narrow, so it needn't be nearer the real one than the gap without.", "r²SCAN+U can choose the wrong magnetic order, or give one to a crystal that really has none."], "caution": "Some of these results are doubtful; see the notes after them.", "values": {"formation_energy_eV_per_atom": -2.691, "energy_above_hull_meV_per_atom": 95, "band_gap_eV": 3.1, "gap_is_direct": true, "least_direct_gap_eV": 3.1, "density_g_per_cm3": 6.33, "volume_Å3_per_atom": 14.13, "magnetic_order": "antiferromagnetic", "kind_of_order_is_decided_in_this_method": true, "net_moment_μB_per_formula_unit": 0.0, "formation_energy_with_spin_orbit_eV_per_atom": -2.705, "band_gap_with_spin_orbit_eV": 2.94, "dimensions_of_bonding": 3, "is_polar": false, "nearest_neighbours_Å": {"Pa–O": 2.11, "Co–O": 2.15, "Na–O": 2.21}, "neighbours": {"Na": "4 O (2 at 2.21 and 2 at 2.36 Å) [NaO₄ tetrahedron, angles 105 to 127°]", "Co": "6 O (4 at 2.15 and 2 at 2.22 Å) [CoO₆ octahedron, angles 82 to 98°]", "Pa": "6 O (2 at 2.11 and 4 at 2.23 Å) [PaO₆ octahedron, angles 73 to 107°]", "O1": "1 Pa at 2.11 Å, 2 Co at 2.15 Å and 1 Na at 2.36 Å", "O2": "1 Na at 2.21 Å, 1 Co at 2.22 Å and 2 Pa at 2.23 Å"}, "shortest_distances_of_other_pairs_Å": {"Co–Co": 3.16, "Co–Pa": 3.24, "Pa–Pa": 3.57, "Na–Pa": 3.61, "Na–Na": 3.68, "Na–Co": 3.79}, "lowest_mixture_of_other_formulas": [{"formula": "NaPa3O8", "space_group": "C2/m", "share_of_atoms": 0.429, "formation_energy_eV_per_atom": -3.806, "structure_is_from": "our own calculations"}, {"formula": "CoO", "space_group": "P6_3mc", "share_of_atoms": 0.286, "formation_energy_eV_per_atom": -1.233, "structure_is_from": "the Materials Project"}, {"formula": "Na3PaO4", "space_group": "Fmmm", "share_of_atoms": 0.286, "formation_energy_eV_per_atom": -2.807, "structure_is_by_analogy": true}], "energy_above_that_mixture_meV_per_atom": 95}, "structure": {"cell": {"a": 6.317, "b": 7.135, "c": 8.78}, "sites": [["Na", "4e", 0, 0.25, 0.6424], ["Co", "4c", 0.25, 0.25, 0.25], ["Pa", "4a", 0, 0, 0], ["O", "8h", 0, 0.0465, 0.2373], ["O", "8i", 0.2108, 0.25, 0.999]], "relaxed_in": "r²SCAN+U (U = 2.3 eV on Co)", "before_relaxation": {"source": "a calculated one from the Alexandria database", "space_group": "Imma", "cell": {"a": 6.376, "b": 7.146, "c": 8.91}, "sites": [["Na", "4e", 0, 0.25, 0.6418], ["Co", "4c", 0.25, 0.25, 0.25], ["Pa", "4a", 0, 0, 0], ["O", "8h", 0, 0.0469, 0.2357], ["O", "8i", 0.2098, 0.25, 0.9983]]}}, "notes_on_the_results": {"notes": ["Through its 4 O, Na shares corners with 6 Co and 6 Pa. Through its 6 O, Co shares edges with 2 Co and 4 Pa, and corners with 6 Na. Through its 6 O, Pa shares edges with 4 Co and 2 Pa, and corners with 6 Na.", "The CoO in the mixture lies 4 meV per atom below its usual form, which is in space group Fm-3m (COD 1533087).", "Occupations of the d shells' natural orbitals, out of 1 for each spin, with U = 2.3 eV on Co: Co, majority 1.00 × 3, 0.99 × 2 and minority 0.99, 0.98, 0.13, 0.11, 0.04.", "The electrons with a U may settle in several states, and this is the lowest that a search found in this cell."]}, "run_times": {"relaxation_and_ground_state": ["The learned potential PET-OMat, first guess at the structure, which DFT may not use (14 atoms): 7 s on 4 vCPUs (AMD EPYC).", "r²SCAN+U single point, 14 runs: from 26 s (14 atoms, 32 k-points, light settings) to 2.6 min (28 atoms, 16 k-points, spin-polarised, light settings) on 4 vCPUs, summing to 18 min.", "r²SCAN+U single point, 2 runs (spin-polarised): 35 s (14 atoms, 192 k-points) and 53 s (28 atoms, 96 k-points) on 16 vCPUs.", "r²SCAN+U search for the lowest filling of the orbitals, 2 runs (spin-polarised, light settings): 61 s (28 atoms, 8 k-points) and 1.7 min (14 atoms, 16 k-points) on 4 vCPUs (Intel Xeon).", "r²SCAN+U relaxation (14 atoms, 48 k-points, spin-polarised, 8 steps): 57 s on 16 vCPUs (Intel Xeon).", "r²SCAN+U single point with band energies, 3 runs (28 atoms, spin-polarised): from 22 s (96 k-points, bands at 4 k-points) to 52 s (96 k-points, bands at 52 k-points) on 16 vCPUs, summing to 97 s.", "r²SCAN+U+SOC single point with band energies, 2 runs (28 atoms, 16 k-points): 4.3 min (bands at 10 k-points) and 17 min (with a search for the band edges over many further k-points) on 16 vCPUs.", "Together these used 8.2 vCPU-hours."]}}